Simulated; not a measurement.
{"formula": "AgIn(SO4)2", "space_group": "R-3", "property": "lattice thermal conductivity", "of": {"temperature_K": 300}, "method": {"name": "harmonic phonons by finite displacements in r²SCAN", "program": "Our DFT code for the forces and phonopy 4.13 for the interpolation, with our own scripts for the force constants and sums", "known_error": "In our tests of r²SCAN, 11 of 136 crystals with a measured structure had an imaginary mode, and in 7 crystals whose lowest mode was at 20i to 73i cm⁻¹, VASP's lay within 9 cm⁻¹ of it."}, "notes": ["Wavevectors q are in the reciprocal axes of the conventional cell.", "The remaining notes are on the crystal's structure and ground state.", "r²SCAN puts Cu's and Ag's filled d levels too high, so such a compound's gap is typically 0.8 to 1.5 eV too narrow, and can close."], "caution": "Some of these results are doubtful; see the notes after them.", "values": {"conductivity_W_per_m_K": null}, "structure": {"cell": {"a": 4.848, "c": 21.755}, "sites": [["Ag", "3a", 0, 0, 0], ["In", "3b", 0, 0, 0.5], ["S", "6c", 0, 0, 0.2496], ["O", "6c", 0, 0, 0.3162], ["O", "18f", 0.0045, 0.291, 0.2258]], "relaxed_in": "r²SCAN", "starting_structure": "a calculated one from the Alexandria database"}, "ground_state": {"method": "r²SCAN", "program": "our DFT code", "energy_above_hull_meV_per_atom": 14, "magnetic_order": "none"}, "notes_on_the_results": {"notes": ["No conductivity was calculated, since the Boltzmann equation needs every phonon to be real.", "There are imaginary modes at 1 of the 4 wavevectors that were calculated. The lowest calculated mode is 25i cm⁻¹ at q = (0, 1/2, 1). It has 36% of its kinetic energy on O, 33% on Ag and 23% on In. O moves furthest. So the crystal would distort at 0 K, unless zero-point motion prevents it. Heat can make such a structure stable, which harmonic phonons can't show."]}, "run_times": {"this_property": ["Our DFT code, r²SCAN single point, 15 runs (12 atoms, 128 k-points): 11 to 22 s each on 4 vCPUs, summing to 4.8 min.", "Our DFT code, r²SCAN single point, 45 runs (24 atoms, 64 k-points): 10 to 18 s each on 16 vCPUs, summing to 9.4 min.", "Our DFT code, r²SCAN DFPT permittivity and Born charges with their ground state (12 atoms, 81 k-points, further k-points of its own for the field's response): 9 s on 16 vCPUs (AMD EPYC).", "phonopy, phonon spectrum and thermal properties from given force constants (12 atoms): 5 s on 4 vCPUs (AMD EPYC).", "phonopy, phonon density of states from given force constants (12 atoms): 4 s on 4 vCPUs (AMD EPYC).", "Together these used 2.9 vCPU-hours."]}}